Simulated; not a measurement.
{"formula": "Sc6GeTe3S2", "space_group": "C2/m", "property": "plasma frequency and Fermi velocity", "method": {"name": "r²SCAN", "program": "The DFT code and BoltzTraP2 26.3.1", "known_error": "In our tests on 28 metals, its plasma frequencies missed the measured ones by 13% in the median and were mostly too high, most of all in the magnets Fe and FeSn, at 1.7 and 2.6 times the measured."}, "notes": ["BoltzTraP2 interpolated the bands from 597 irreducible k-points. The sums over the Fermi surface are at 300 K, without spin–orbit coupling. The plasma frequency is Drude's, unscreened. All electrons are taken to have one mean free path λ, which isn't calculated. Correlations that make electrons heavier are left out."], "values": {"plasma_frequency_eV": 3.27, "rms_fermi_velocity_1e5_m_per_s": 4.29, "resistivity_times_mean_free_path_1e-16_ohm_m2": 20.3, "lowest_plasma_frequency_eV": 2.04, "highest_plasma_frequency_eV": 3.76, "resistivity_times_mean_free_path_along_best_axis_1e-16_ohm_m2": 15.4, "resistivity_times_mean_free_path_along_worst_axis_1e-16_ohm_m2": 48.8}, "structure": {"cell": {"a": 6.785, "b": 11.737, "c": 7.001, "beta": 108.87}, "sites": [["Sc", "4i", 0.2663, 0, 0.7933], ["Sc", "8j", 0.2367, 0.1677, 0.2076], ["Ge", "2a", 0, 0, 0], ["Te", "2d", 0, 0.5, 0.5], ["Te", "4h", 0, 0.1659, 0.5], ["S", "4g", 0, 0.3334, 0]], "relaxed_in": "r²SCAN", "starting_structure": "a calculated one from the Alexandria database"}, "ground_state": {"method": "r²SCAN", "program": "dft", "energy_above_hull_meV_per_atom": 30, "magnetic_order": "none"}, "notes_on_the_results": {"notes": ["The plasma frequency is 3.76 eV along b, 3.70 along a and 2.04 normal to the ab plane, with a root mean square of 3.27. On their own k-mesh, these sums have 0.49 states per eV and atom at the Fermi level.", "The resistivity times λ is 15.4 × 10⁻¹⁶ Ω m² along b, 16.2 along a and 48.8 normal to the ab plane, with a harmonic mean of 20.3."]}, "run_times": {"this_property": ["r²SCAN single point with band energies, 5 runs (12 atoms, 192 k-points): from 15 s (bands at 86 k-points) to 39 s (bands at 597 k-points) on 16 vCPUs (AMD EPYC), summing to 2.1 min.", "BoltzTraP2, band interpolation and Boltzmann transport, 3 runs (12 atoms, 5 bands): from 3 s (86 irreducible k-points) to 4 s (597 irreducible k-points) on 4 vCPUs (AMD EPYC), summing to 10 s.", "Together these used 35 vCPU-minutes."]}}